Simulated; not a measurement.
{"formula": "BAs", "crystal": "BAs", "space_group": "F-43m", "property": "how much a point defect lowers the lattice thermal conductivity", "of": {"defect": "N between the atoms", "charge": -1, "unpaired_electrons": 0, "masses_amu": {"N": 14.0}, "1e20_per_cm3_as_percent_of_the_atoms": 0.14}, "series": ["Defects between the atoms in BAs, at a charge of −1, as scatterers of heat", "N between the atoms in BAs, at each charge, as a scatterer of heat", "N between the atoms in different crystals, at a charge of −1, as a scatterer of heat"], "method": {"programs": "VASP 6.6.1 for the forces, phono3py 4.13 for three-phonon scattering and the Boltzmann equation, FourPhonon 1.3 for four-phonon scattering, and our own scripts for the sum over the three lowest branches, isotope scattering (by Tamura's formula), relaxations, force constants and T-matrix", "steps": ["The defect's spin and starting structure were taken from a separate search of ours in VASP, among several structures. By that search's energies in r²SCAN, set against HSE06's band edges, this is its stable charge for Fermi levels from 1 to 1.83 eV above the valence-band top, in a gap of 1.83 eV.", "It was relaxed in r²SCAN in supercells of 64 and 216 sites, and from r²SCAN's structure in HSE06 and in PBEsol in 64, each at that method's own lattice constants, in a uniform background charge. Since one k-point can distort a defect in the small supercell, r²SCAN relaxed it there with 4 symmetric ones, and the force that one alone then leaves was taken out of the other two methods' relaxations. Its distances and stretching constants are given for the large supercell in r²SCAN, and for the small one in the other two.", "In each of those, force constants were calculated for the guest and its first neighbours, and for any far-moved or spin-bearing atoms and their neighbours, by moves of ±0.02 Å, with symmetry used for equivalent atoms. In r²SCAN's small supercell that was done for the nearest 18 atoms, out to about the second neighbours, and every method takes the outer ones' part from there. HSE06 and PBEsol take the change from the small supercell to the large one from r²SCAN. Further out, to about 9 Å, the change in the force constants comes from the defect's strain and the pure crystal's third-order constants.", "Each phonon's rate of scattering is the T-matrix's, which holds to all orders for one defect in an endless crystal (after Mingo and others, 2010). It's averaged over the defect's orientations, multiplied by the concentration, and added to the phonon's other rates. A rate that is given for a frequency is a weighted mean over the phonons within about 12% of it, each scaled to it as the fourth power (or within about 20% and as the square, for the pure crystal's). So near a sharp resonance it can be far from the rate at that very frequency. Mass and bonds interfere, so their separate parts don't add up to the whole. A resonance here is a frequency at which one scattering channel's phase shift rises through an odd multiple of π/2, where that channel scatters as strongly as it can. It may be sharp or very broad, and is counted only if the shift goes on by at least 0.1π before it falls back. The shifts are found with the crystal's spectrum smoothed over about 0.2% of its highest frequency, so a resonance that needs a sharper feature of that spectrum, such as a flat band's edge, isn't counted. In 200 tests on coarser grids of frequencies and wavevectors, 96% gave the same result within 3%. In the others the lowest resonance moved by up to 60%, or was found on only one grid.", "The pure crystal was relaxed in each method, at 0 K and with no thermal expansion. HSE06's was relaxed in r²SCAN with the hybrid's change in the forces and stress added, as found in a supercell of 64 atoms.", "Its harmonic force constants come from moving each atom by ±0.02 Å, in r²SCAN in a supercell of 216 atoms. HSE06's and PBEsol's are those, plus the method's own difference from r²SCAN in 64 atoms. Each supercell has one k-point, away from Γ, and a cutoff of 420 eV. The dipoles' long-range part has VASP's Born charges in PBEsol, and the electronic permittivity in r²SCAN from our DFT code.", "Its third- and fourth-order constants were fitted to the forces in small, randomly shaken supercells, in r²SCAN and in PBEsol. HSE06 has no fit of its own. It takes r²SCAN's, with the third order multiplied by 1.04, the ratio of the two methods' cubic forces in one shaken supercell.", "The conductivity is the lattice's alone, with three-phonon, four-phonon and natural isotope scattering, and is a mean over directions unless one is named. Relaxation times were summed over a mesh of 29,791 wavevectors, except in the three lowest branches, which our own script summed over 6,000 distinct ones that crowd towards Γ. There the three- and four-phonon rates are interpolated, with the three-phonon ones near Γ calculated on meshes two and four times as fine. For longer waves than were calculated, both are taken to fall as the square of the frequency. What the full solution of the Boltzmann equation adds to the relaxation times' result was taken from a mesh of 9,261 wavevectors, and the tunnelling between branches was added."], "known_error": "This method missed our pass mark against measurements at 300 K. For 11 impurities that give few free carriers, r²SCAN's added thermal resistivity is typically off by a factor of 1.6, either way, where the mark was 1.5. The worst three are off by 2.5 to 3, and the conductivity itself typically by 22%. Of 21 pairs of their samples that differ clearly, 15 are in the right order. A twelfth impurity gave no result. No interstitial is in that check. It's much worse for dopants that give free carriers. For five in Si, 3C-SiC and GaN, the measured added resistivity is typically four times r²SCAN's, and can be far more, probably because the carriers' own scattering is left out. So these values aren't those of a crystal with that many free carriers. The change in the force constants is cut off beyond the nearest atoms, in every method alike. Against r²SCAN's own forces for a frozen sound wave, on ten dopants, that put the bonds' part of the scattering off by about 10% in the middle of the acoustic band, and by a typical factor of 1.5 (2.7 at worst) at the lowest frequencies tested, either way. Against published calculations of 12 defects, r²SCAN's added resistivity is within 40% for nine. For three shallow dopants it's about two to four times smaller than theirs, which we haven't explained."}, "results": {"r²SCAN": {"mean_conductivity_at_300_K_without_free_carriers_W_per_m_K": {"pure": 1450, "1e17 per cm³": 1430, "1e18 per cm³": 1280, "1e19 per cm³": 692, "1e20 per cm³": 196, "1e21 per cm³": 65.4}, "defects_per_cm3_that_lower_it_by": {"a tenth": 8.4e+17, "half": 9e+18}, "with_1e20_defects_per_cm3": {"fall_at_300_K_percent": 86, "added_thermal_resistivity_at_300_K_m_K_per_kW": 4.4, "conductivity_at_300_K_with_part_of_the_scattering_W_per_m_K": {"the change of the bonds alone, as if the guest had no mass": 193}, "other_conductivities_W_per_m_K": {"at 200 K": {"pure": 2620, "with_defects": 258}, "at 400 K": {"pure": 882, "with_defects": 167}, "at 600 K": {"pure": 435, "with_defects": 132}, "with boundaries that limit free paths to 20 nm, at 300 K": {"pure": 24.7, "with_defects": 19.9}, "with boundaries that limit free paths to 100 nm, at 300 K": {"pure": 111, "with_defects": 57.7}, "with boundaries that limit free paths to 1000 nm, at 300 K": {"pure": 617, "with_defects": 127}}, "below_which_half_of_the_heat_is_carried_by_relaxation_times_at_300_K": {"frequency_THz": {"pure": 5.7}, "free_path_nm": {"pure": 870}}, "mean_scattering_rates_of_phonons_at_300_K_per_ns": {"1.5 THz": {"by_the_defects": 0.56, "by_their_bonds_alone": 0.089, "in_the_pure_crystal": 3.8}, "2 THz": {"by_the_defects": 2.4, "by_their_bonds_alone": 0.68, "in_the_pure_crystal": 7.9}, "3 THz": {"by_the_defects": 3.4, "by_their_bonds_alone": 37, "in_the_pure_crystal": 8.1}, "4 THz": {"by_the_defects": 27, "by_their_bonds_alone": 30, "in_the_pure_crystal": 4.7}, "6 THz": {"by_the_defects": 46, "by_their_bonds_alone": 43, "in_the_pure_crystal": 3.8}, "8 THz": {"by_the_defects": 36, "by_their_bonds_alone": 32, "in_the_pure_crystal": 9.2}}}, "lowest_resonance": {"frequency_THz": 1.8}, "the_guest's_neighbours": [{"to": "1 B", "distance_Å": 1.38, "stretching_constant_eV_per_Å2": 33.5}, {"to": "1 As", "distance_Å": 1.72, "stretching_constant_eV_per_Å2": 28.1}, {"to": "1 As", "distance_Å": 2.32, "stretching_constant_eV_per_Å2": 2.5}, {"to": "2 B", "distance_Å": 2.67, "stretching_constant_eV_per_Å2": 2.2}], "principal_stiffnesses_against_moving_that_atom_alone_eV_per_Å2": {"N": [1.3, 13.1, 66.2]}}, "HSE06": {"no_result": "Relaxed in HSE06 with one k-point, an atom moved 0.25 Å from its place in r²SCAN. But with the effect of 4 symmetric k-points added, as found in r²SCAN, the structure that it reached lies 0.008 eV above its unrelaxed start. So that move is probably false, and no values are given."}, "PBEsol": {"no_result": "Relaxed in PBEsol with one k-point, it left r²SCAN's structure, so it was relaxed again with 4 symmetric ones. Its force constants, which have one k-point, then leave a distortion unstable, along which it gains under 1 meV with the symmetric ones. So that is probably the single k-point's doing, and no harmonic scattering rates can be given."}}, "agreement": "Fewer than two methods gave a result, so there's nothing to compare.", "structure": {"host": {"cell_in_Å": {"r²SCAN": {"a": 4.787}, "HSE06": {"a": 4.768}, "PBEsol": {"a": 4.778}}, "sites_in_r²SCAN": [["B", "4a", 0.0, 0.0, 0.0], ["As", "4c", 0.25, 0.25, 0.25]], "starting_structure": "a measured one from the Crystallography Open Database"}, "the_guest's_place_in_r²SCAN_as_fractions_of_the_cell": [0.557, 0.058, 0.732], "nearby_atoms_in_r²SCAN_in_Å_from_the_guest_with_x_along_a_and_y_in_the_plane_of_a_and_b": [["N", 0.0, 0.0, 0.0], ["B", -0.49, -0.49, -1.2], ["As", 1.19, 1.19, 0.36], ["As", -1.64, -1.64, 0.02], ["B", -0.2, 2.26, 1.39], ["B", 2.26, -0.2, 1.39], ["As", -1.52, 0.88, -2.36], ["As", 0.88, -1.52, -2.36], ["B", -2.67, -0.31, 1.24], ["As", -1.43, 0.92, 2.43], ["B", -0.31, -2.67, 1.24], ["As", 0.92, -1.43, 2.43], ["B", 2.19, 2.18, -1.1], ["B", -2.64, 2.09, -1.11], ["B", 2.1, -2.65, -1.11], ["As", -1.43, 3.31, 0.09], ["As", 3.31, -1.44, 0.09], ["B", -0.26, -0.26, 3.66]]}, "notes": {"on all the methods": ["These values are for this defect alone, spread at random, with no clusters or precipitates. The higher concentrations may be far more than the crystal can dissolve.", "A charged defect comes with free carriers or with other defects that balance its charge, and their own scattering is left out, as is any heat that carriers conduct. For a shallow dopant, the free carriers can scatter more than the dopant does.", "Spin–orbit coupling is left out.", "In r²SCAN, the added resistivity at 1e20 per cm³ changes by 3.2% without the finest mesh of wavevectors, by relaxation times, and by 5.7% if the second neighbours' own force constants come from the strain alone.", "In the small supercell, one k-point leaves a force of up to 0.57 eV/Å in r²SCAN on the structure that was relaxed with several. So the defect feels its periodic images strongly there, and the other methods' differences from r²SCAN are less sure.", "The pure crystal's own force constants and scattering rates were calculated once beforehand, in 80 core-hours, which the runs below leave out.", "VASP prints its BRMIX warning once in a charged cell's first, rough run, since that starts from neutral atoms' density. That one is harmless."], "on r²SCAN": ["The guest is held so loosely that it would move by 0.31 Å (root mean square) along its softest direction at 300 K, against 0.06 Å in the pure crystal. Harmonic force constants describe that poorly, so these values are rough."]}, "run_times": ["r²SCAN relaxation in VASP, 4 runs (65 to 217 atoms): 46 to 633 s each on 32 vCPUs (Intel Xeon).", "r²SCAN relaxation in VASP, 2 runs (65 atoms): 41 to 57 s each on 16 vCPUs (AMD EPYC).", "r²SCAN force constants in VASP (65 atoms): 1,979 s on 16 vCPUs (AMD EPYC).", "the change in the force constants, and the supercell's stability, 10 runs: 1 to 2 s each on 4 vCPUs (AMD EPYC, Intel Xeon).", "r²SCAN force constants in VASP, 3 runs (217 atoms): 1,091 to 1,525 s each on 32 vCPUs (AMD EPYC).", "the T-matrix, and the Boltzmann equation in phono3py, 2 runs: 265 to 380 s each on 16 vCPUs (AMD EPYC, Intel Xeon).", "the scattering's phase shifts, for any resonances, 2 runs: 90 to 91 s each on 16 vCPUs (AMD EPYC).", "HSE06 relaxation in VASP, 4 runs (65 atoms): 121 to 1,336 s each on 16 vCPUs (AMD EPYC).", "HSE06 force constants in VASP, 4 runs (65 atoms): 409 to 2,837 s each on 16 vCPUs (AMD EPYC, Intel Xeon).", "PBEsol relaxation in VASP, 5 runs (65 atoms): 19 to 284 s each on 16 vCPUs (AMD EPYC, Intel Xeon).", "PBEsol force constants in VASP, 5 runs (65 atoms): 62 to 721 s each on 16 vCPUs (AMD EPYC, Intel Xeon).", "PBEsol relaxation in VASP, 3 runs (65 atoms): 104 to 186 s each on 32 vCPUs (AMD EPYC, Intel Xeon)."]}